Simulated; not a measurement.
{"formula": "HgGa2Se4", "space_group": "I-4", "property": "piezoelectric response", "method": {"name": "r²SCAN+rVV10, from the Berry phases and stresses of strained cells, the Born charges and the vibrations at Γ, at 0 K, with the response to a field in r²SCAN", "program": "dft", "known_error": "In our tests of r²SCAN on three crystals like wurtzite, d₃₃ was 2 to 20% from the measured one, and a soft crystal's coefficients, or those whose electrons' and atoms' parts largely cancel, can be much further off."}, "notes": ["The coefficients are the independent ones of one domain, in Voigt's notation, with x along a and y in the plane of a and b. e is for a held strain, and d for a free crystal. Both change sign in the inverted crystal.", "The values leave out spin–orbit coupling.", "The remaining notes are on the crystal's structure and ground state.", "The gap in r²SCAN+rVV10 is typically 20 to 30% too narrow, by our tests.", "With spin–orbit coupling a gap in r²SCAN+rVV10 is usually too narrow, so it needn't be nearer the real one than the gap without."], "structure": {"cell": {"a": 5.756, "c": 10.782}, "sites": [["Hg", "2a", 0, 0, 0], ["Ga", "2b", 0, 0, 0.5], ["Ga", "2c", 0, 0.5, 0.25], ["Se", "8g", 0.2227, 0.24, 0.64]], "relaxed_in": "r²SCAN+rVV10", "starting_structure": "a calculated one from the Materials Project"}, "values": {"largest_longitudinal_e_C_per_m2": 0.31, "largest_longitudinal_d_pC_per_N": 5.3, "largest_shear_d_pC_per_N": 9.4, "size_of_hydrostatic_d_pC_per_N": 0.0, "largest_longitudinal_g_mV_m_per_N": 47.8, "largest_thickness_coupling_k2_percent": 1.1, "largest_shear_thickness_coupling_k2_percent": 2.4, "largest_clamped_film_e31f_C_per_m2": 0.3, "largest_harvesting_figure_GPa": 0.79, "e_C_per_m2": {"e14": 0.27, "e15": -0.13, "e31": -0.04, "e36": 0.23}, "d_pC_per_N": {"d14": 8.4, "d15": -4.2, "d31": -1.4, "d36": 8.4}, "elastic_constants_GPa": {"C11": 59.0, "C12": 27.4, "C13": 35.4, "C33": 59.4, "C44": 31.4, "C66": 27.5, "C16": 0.9}}, "ground_state": {"method": "r²SCAN+rVV10", "program": "dft", "energy_above_hull_meV_per_atom": 0, "magnetic_order": "none"}, "notes_on_the_results": {"notes": ["The longitudinal e is largest in size along (x, y, z) = (0.46, 0.68, 0.58), at +0.31 C/m². Of that, −0.68 comes from the electrons with the atoms held, and +0.99 from the atoms' shifts.", "A plate's most nearly longitudinal thickness vibration has a coupling k² of up to 1.1%, with the plate's normal along (x, y, z) = (0.44, 0.71, 0.55). Along it, the static permittivity with the cell held is 12.3, and the stiffness against stretching is 80 GPa. A shear thickness vibration's k² is up to 2.4%, with the normal along (x, y, z) = (0.53, 0.85, 0.00). Its motion is along (x, y, z) = (0.00, 0.00, 1.00), with an e of 0.30 C/m² in size and a stiffness at zero field of 31.4 GPa. The static permittivity along that normal is 12.6.", "In a film that its substrate holds in the plane, the transverse coefficient e₃₁,f, which is the charge on its faces for a stretch in the plane, is up to 0.30 C/m² in size, with the film's normal along (x, y, z) = (−0.20, 0.98, 0.05). With that normal, e₃₁,f is −0.30 C/m² for a stretch along (x, y, z) = (−0.69, −0.18, 0.71), against +0.29 for one across that. Of the −0.30, +0.56 comes from the electrons with the atoms held, and −0.86 from the atoms' shifts. The harvesting figure e₃₁,f²/ε is up to 0.79 GPa, with the normal along (x, y, z) = (−0.20, 0.98, 0.04), where the film's relative permittivity is 12.6.", "In size, the largest longitudinal d is 5.3 pC/N, along (x, y, z) = (0.44, 0.69, 0.58). The largest voltage coefficient g of a plate with electrodes on its faces, which is d over the free crystal's permittivity, both along its normal, is 47.8 mV m/N, along (x, y, z) = (0.44, 0.68, 0.59). The largest shear coefficient of any cut is 9.4 pC/N in size, with the field along (x, y, z) = (0.53, 0.85, 0.00), and the shear in a plane that contains the field. The crystal isn't polar, so an equal pressure on all sides gives no polarisation."]}, "run_times": {"this_property": ["r²SCAN+rVV10 finite-difference Γ-point phonons with their ground state (7 atoms, 128 k-points): 3.0 min on 4 vCPUs (Intel Xeon 6975P-C).", "r²SCAN DFPT permittivity and Born charges with their ground state (7 atoms, 128 k-points, further k-points of its own for the field's response): 26 s on 16 vCPUs (AMD EPYC).", "r²SCAN+rVV10 single point with Berry-phase polarisation, 5 runs (7 atoms, 6×6×6 k-mesh): 56 s to 2.9 min each on 4 vCPUs, summing to 8.3 min.", "Together these used 52 vCPU-minutes."]}}